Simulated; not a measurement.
{"formula": "La6Sn3O2", "space_group": "I4/mmm", "property": "electron–phonon coupling and superconductivity", "method": {"name": "Harmonic phonons and their coupling to the electrons by linear response in PBEsol, with spin–orbit coupling, and then the isotropic Eliashberg equations, with an assumed μ* of 0.13, the conventional value (arXiv:cond-mat/9604124), which we take at the phonons' root mean square energy", "program": "dft", "known_error": "In our tests on 11 heavy superconductors it gave 0.4 to 3.4 times the measured transition temperatures, and typically 0.8 times."}, "notes": ["The mesh of phonons stands for a supercell 15 Å wide. The electrons' smearing of 0.4 eV, with which the phonons were calculated, can hide a weak charge-density wave. For the sums over the Fermi surface, the phonons and their coupling were interpolated onto a much denser mesh.", "A transition temperature of zero means that none was found down to 0.1 K.", "It's in PBEsol since we don't run r²SCAN's linear response with spin–orbit coupling."], "caution": "Some of these results are doubtful; see the notes after them.", "values": {"electron_phonon_coupling_lambda": 0.3, "lambda_by_the_element_that_moves": {"La": 0.18, "Sn": 0.08, "O": 0.04}, "three_lowest_branches_share_of_lambda_percent": 13, "most_strongly_coupled_share_of_the_zone_that_gives_half_of_lambda_percent": 44, "superconducting_temperature_K": 0.0, "superconducting_temperature_at_other_mu_star_K": {"0.10": 0, "0.16": 0}, "superconducting_temperature_anisotropic_K": 0.0, "sommerfeld_coefficient_with_phonon_enhancement_mJ_per_K2_per_mol_of_formula_units": 16, "states_of_both_spins_at_fermi_level_per_eV_per_atom": 0.49, "plasma_energy_eV": 2.1, "root_mean_square_fermi_speed_1e6_m_per_s": 0.31, "coupling_weighted_logarithmic_mean_phonon_energy_meV": 12, "coupling_weighted_root_mean_square_phonon_energy_meV": 17, "lambda_times_mean_square_phonon_energy_meV2": 85, "phonon_energy_below_which_half_of_lambda_lies_meV": 12, "highest_phonon_energy_meV": 41}, "structure": {"cell": {"a": 4.927, "c": 26.526}, "sites": [["La", "4e", 0, 0, 0.3046], ["La", "8g", 0, 0.5, 0.0818], ["Sn", "2a", 0, 0, 0], ["Sn", "4e", 0, 0, 0.1764], ["O", "4e", 0, 0, 0.3963]], "relaxed_in": "r²SCAN", "starting_structure": "a calculated one from the Alexandria database"}, "ground_state": {"method": "r²SCAN", "program": "dft", "energy_above_hull_meV_per_atom": 28, "magnetic_order": "none"}, "notes_on_the_results": {"notes": ["The values aren't for the structure given, but for the one to which it relaxes again in PBEsol without spin–orbit coupling, where its volume is 4.0% smaller.", "With an eighth of the points on the mesh for the Fermi surface, λ comes out within 1%. The full mesh's density of states is within 3% of the converged one. The phonons' own mesh wasn't refined. The phonons were calculated directly at none of the wavevectors that would double the primitive cell, so an instability there could be missed."]}, "run_times": {"this_property": ["PBEsol single point, 2 runs (11 atoms): 10 s (49 k-points) and 29 s (288 k-points) on 4 vCPUs (Intel Xeon).", "PBEsol relaxation (11 atoms, 128 k-points, 5 steps): 27 s on 4 vCPUs (Intel Xeon).", "PBEsol+SOC DFPT electron–phonon coupling with its ground state, Boltzmann resistivity and Eliashberg equations (11 atoms, 72 k-points, 9-point q-mesh, 1,944-point fine k- and q-mesh): 1.9 h on 60 vCPUs (Intel Xeon).", "Together these used 112 vCPU-hours."]}}